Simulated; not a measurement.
{"formula": "Bi2Ti2O7", "space_group": "C2/m", "property": "large polarons", "method": {"name": "r²SCAN, by Fröhlich's model and Feynman's solution of it, from the band masses, the Born charges and the vibrations at Γ", "program": "dft", "known_error": "In our tests on six simple semiconductors and halides, the electrons' coupling lay within 20% of the value that follows from measurements in five (listed by Devreese, arXiv:cond-mat/0004497) and was half of it in CuCl (whose measured phonon we took from memory), and holes, edges of d or f bands and compounds of Pb, Bi or Po weren't tested."}, "notes": ["Spin–orbit coupling is left out. Where an edge is made of the levels of Bi, other than s levels, it can change that carrier's mass severalfold, and the other values change with the mass.", "Masses are in electron masses, at the polar phonons' energy from each band edge, and α is the Fröhlich coupling. The model leaves out short-range forces, which can trap a carrier whatever its α.", "Here k is in the reciprocal vectors of the cell that is given.", "The remaining notes are on the crystal's structure and ground state.", "With spin–orbit coupling a gap in r²SCAN is usually too narrow, so it needn't be nearer the real one than the gap without."], "structure": {"cell": {"a": 7.599, "b": 8.202, "c": 5.18, "beta": 96.19}, "sites": [["Bi", "4g", 0, 0.2845, 0], ["Ti", "4i", 0.2391, 0, 0.4595], ["O", "2c", 0, 0, 0.5], ["O", "4i", 0.3922, 0, 0.7719], ["O", "8j", 0.2254, 0.3278, 0.7408]], "relaxed_in": "r²SCAN", "starting_structure": "a calculated one from the Alexandria database"}, "values": {"electron_frohlich_coupling": 2.68, "electron_polaron_binding_meV": 168, "electron_polaron_mass_m_e": 2.1, "hole_frohlich_coupling": 3.66, "hole_polaron_binding_meV": 231, "hole_polaron_mass_m_e": 5.4, "mean_longitudinal_polar_phonon_meV": 60}, "ground_state": {"method": "r²SCAN", "program": "dft", "energy_above_hull_meV_per_atom": 47, "magnetic_order": "none"}, "notes_on_the_results": {"notes": ["ε∞ is 5.05 and ε₀ is 24.6, and 1/ε∞ − 1/ε₀, as a mean over directions, is 0.153. The longitudinal polar modes that screen most lie between 22 and 106 meV. One mean stands for them only roughly.", "Electrons, at the zone-boundary point k = (0, 1, 0): the conductivity mass is 1.2, and α uses ⟨√m⟩² = 1.2. Summed over the polar modes, α is 2.68, and with a mean phonon of 60 meV the length √(ħ/2mω) is 7.2 Å. The polaron is bound by 168 meV, and its mass is 2.1. With the band's anisotropy, the coupling adds to the polaron's mass, to first order, as α = 2.99 would in a round band. By direction and band, the masses run from about 0.60 to 2.4 or more, so one mass stands for them only roughly. Another valley at the zone-boundary point k = (0, 0, 0.5), 0.08 eV further from the gap, is left out.", "Holes, at the zone-boundary point k = (0, 0, 0.5): the conductivity mass is 1.8, and α uses ⟨√m⟩² = 2.3. Summed over the polar modes, α is 3.66, and with a mean phonon of 60 meV the length √(ħ/2mω) is 5.3 Å. The polaron is bound by 231 meV, and its mass is 5.4. With the band's anisotropy, the coupling adds to the polaron's mass, to first order, as α = 4.82 would in a round band. By direction and band, the masses run from about 0.74 to 8.6 or more, so one mass stands for them only roughly. So heavy a carrier, with so short a length, may really be a small polaron, which this model doesn't describe. The band is no ellipsoid, and by a rough estimate its warping could change the polaron's mass by a tenth to a fifth.", "Each band within 0.12 eV of an edge is calculated out to 0.4 Å⁻¹ from it, and interpolated smoothly between the calculated directions. The conductivity mass is from the carriers' mean squared speed in those bands, by Boltzmann's weights. Their kT is set to two fifths of the phonons' energy, so that a parabolic band's current would be carried at that energy.", "For the coupling and the range of masses, a band is taken as a parabola in each direction, which understates α and the polaron's mass where it flattens further out. Where it doesn't reach the phonons' energy, the parabola is fitted where it comes nearest to that, and is rough. In the coupling, a split-off band counts by its Boltzmann factor at 300 K, or is left out if it's over 0.04 eV away and flat in some direction. A polaron's mass is the conductivity mass times the factor that Feynman's whole solution gives for the ellipsoid that best fits its band.", "The remaining notes are on the crystal's structure and ground state.", "Another structure of this formula, one from the Materials Project in space group Pna2_1, lies 29 meV per atom below the crystal.", "Without spin–orbit coupling, a wide gap in r²SCAN of an oxide of Bi is typically within about 10% of the measured edge of absorption."]}, "run_times": {"this_property": ["r²SCAN DFPT Γ-point phonons, permittivity and Born charges with their ground state (11 atoms, 54 k-points, 96-point k-mesh for the field's response in a reduced basis): 2.1 min on 16 vCPUs (AMD EPYC).", "r²SCAN single point with band energies, 5 runs (11 atoms, 54 k-points): from 4 s (bands at 16 k-points) to 17 s (bands at 105 k-points) on 4 vCPUs, summing to 50 s.", "Together these used 38 vCPU-minutes."]}}